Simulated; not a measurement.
{"formula": "Al17O21N3", "space_group": "P1", "property": "Seebeck coefficient against doping and temperature", "of": {"carriers": "holes"}, "method": {"name": "Boltzmann equation at a constant relaxation time, on HSE06's bands with spin–orbit coupling, as our own script fitted them to its levels and r²SCAN's", "program": "The DFT code and BoltzTraP2 26.3.1", "known_error": "In our only tests with gaps over 1 eV in r²SCAN, on three oxides and TiCoSb, whose gaps reach 2.2 eV, it fell short of all 14 measured coefficients, typically by a third. Our checks add no k-points between the lines that a note describes, so a value can occasionally be off by several times what they show, above all where many bands cross near an edge, as in a supercell."}, "notes": ["Each mass is that of one parabolic band with as many holes and the same conductivity or Seebeck coefficient.", "The values without an axis are for grains of all orientations side by side. In so low a symmetry the axes are the conductivity's principal ones, which are found anew at each doping and temperature.", "While one sign of carrier conducts, the coefficient depends on how the relaxation time changes with energy, and not on its length. The second set of values has scattering in proportion to the density of states, which in doped crystals missed measurements by more, nearly always falling short, and sometimes had the wrong sign.", "Doping only moves the Fermi level in the static crystal's bands, which is crude at 10²¹ per cm³. Phonon drag and polarons are left out, and whether the crystal can be so doped or so heated isn't calculated.", "The remaining notes are on the crystal's structure and ground state.", "The gap in r²SCAN is typically 20 to 30% too narrow, by our tests."], "caution": "Some of these results are doubtful; see the notes after them.", "structure": {"cell": {"a": 5.656, "b": 7.923, "c": 9.643, "alpha": 66.24, "beta": 73, "gamma": 89.6}, "sites": [["Al", "1a", 0, 0, 0], ["Al", "1a", 0.0035, 0.9971, 0.5058], ["Al", "1a", 0.0824, 0.7012, 0.8335], ["Al", "1a", 0.1705, 0.1707, 0.6706], ["Al", "1a", 0.1809, 0.6571, 0.1637], ["Al", "1a", 0.2632, 0.6252, 0.5082], ["Al", "1a", 0.3358, 0.3366, 0.8489], ["Al", "1a", 0.3517, 0.3309, 0.3306], ["Al", "1a", 0.419, 0.0327, 0.1677], ["Al", "1a", 0.5026, 0.9963, 0.5072], ["Al", "1a", 0.5951, 0.9652, 0.8413], ["Al", "1a", 0.6521, 0.6619, 0.6833], ["Al", "1a", 0.6692, 0.6589, 0.1627], ["Al", "1a", 0.744, 0.3687, 0.505], ["Al", "1a", 0.8243, 0.3295, 0.8465], ["Al", "1a", 0.8287, 0.8228, 0.3447], ["Al", "1a", 0.9233, 0.294, 0.1779], ["O", "1a", 0.0096, 0.2475, 0.0021], ["O", "1a", 0.0145, 0.2391, 0.5029], ["O", "1a", 0.1456, 0.904, 0.1723], ["O", "1a", 0.1682, 0.4164, 0.1891], ["O", "1a", 0.1678, 0.4046, 0.6833], ["O", "1a", 0.1694, 0.9242, 0.6612], ["O", "1a", 0.3206, 0.089, 0.843], ["O", "1a", 0.3272, 0.0814, 0.3427], ["O", "1a", 0.338, 0.5754, 0.8327], ["O", "1a", 0.3429, 0.5828, 0.3256], ["O", "1a", 0.4944, 0.7577, 0.0202], ["O", "1a", 0.504, 0.2407, 0.9958], ["O", "1a", 0.6619, 0.4175, 0.6837], ["O", "1a", 0.6679, 0.4205, 0.1813], ["O", "1a", 0.6804, 0.9111, 0.6662], ["O", "1a", 0.6897, 0.9046, 0.1726], ["O", "1a", 0.8415, 0.0676, 0.3468], ["O", "1a", 0.8399, 0.5764, 0.8219], ["O", "1a", 0.8477, 0.5951, 0.326], ["O", "1a", 0.9982, 0.7589, 0.5003], ["O", "1a", 1.0001, 0.7455, 0.0138], ["N", "1a", 0.4823, 0.2355, 0.5063], ["N", "1a", 0.5239, 0.7585, 0.506], ["N", "1a", 0.8615, 0.0944, 0.8359]], "relaxed_in": "r²SCAN", "starting_structure": "a calculated one from the Materials Project"}, "values": {"net_doping_per_cm3": [1e+18, 1e+19, 1e+20, 1e+21], "seebeck_coefficient_microvolt_per_K": {"300 K": [732, 533, 335, 135], "600 K": [780, 581, 383, 184], "900 K": [814, 615, 417, 219]}, "seebeck_coefficient_with_scattering_by_density_of_states_microvolt_per_K": {"300 K": [720, 522, 325, 146], "600 K": [797, 599, 401, 206], "900 K": [825, 626, 428, 229]}, "seebeck_coefficient_by_axis_microvolt_per_K": {"best conducting": {"300 K": [758, 560, 362, 161], "600 K": [800, 602, 403, 202], "900 K": [823, 625, 426, 226]}, "second": {"300 K": [703, 505, 305, 100], "600 K": [747, 548, 350, 148], "900 K": [791, 593, 394, 199]}, "third": {"300 K": [722, 524, 325, 120], "600 K": [765, 567, 368, 167], "900 K": [817, 618, 420, 227]}}, "conductivity_over_relaxation_time_1e18_per_ohm_m_s": {"300 K": [0.0034, 0.034, 0.34, 2.8], "600 K": [0.0022, 0.022, 0.22, 2.0], "900 K": [0.0017, 0.017, 0.17, 1.6]}, "conductivity_over_relaxation_time_by_axis_1e18_per_ohm_m_s": {"best conducting": {"300 K": [0.0049, 0.049, 0.49, 4.6], "600 K": [0.0039, 0.039, 0.39, 3.7], "900 K": [0.0033, 0.033, 0.32, 3.1]}, "second": {"300 K": [0.0042, 0.042, 0.41, 3.0], "600 K": [0.0021, 0.021, 0.21, 1.7], "900 K": [0.0014, 0.014, 0.14, 1.2]}, "third": {"300 K": [0.0012, 0.012, 0.11, 0.92], "600 K": [0.00068, 0.0067, 0.066, 0.57], "900 K": [0.00051, 0.0051, 0.05, 0.46]}}, "fermi_level_below_the_valence_band_top_eV": {"300 K": [-0.17, -0.11, -0.05, 0.02], "600 K": [-0.39, -0.27, -0.15, -0.02], "900 K": [-0.62, -0.44, -0.26, -0.07]}, "conductivity_mass_in_electron_masses": {"300 K": [8.2, 8.2, 8.4, 9.9], "600 K": [13, 13, 13, 14], "900 K": [16, 16, 16, 18]}, "seebeck_mass_in_electron_masses": {"300 K": [6.3, 6.3, 6.2, 5.3], "600 K": [4.6, 4.6, 4.6, 4.2], "900 K": [4.0, 4.0, 4.0, 3.8]}, "highest_power_factor_over_relaxation_time_1e10_W_per_m_K2_s": {"300 K": 6.0, "600 K": 6.7, "900 K": 7.7}, "doping_at_that_power_factor_per_cm3": {"300 K": 5e+20, "600 K": 9e+20, "900 K": 1e+21}, "seebeck_coefficient_at_that_power_factor_microvolt_per_K": {"300 K": 192, "600 K": 194, "900 K": 219}, "gap_of_these_bands_eV": 5.87}, "ground_state": {"method": "r²SCAN", "program": "dft", "energy_above_hull_meV_per_atom": 52, "magnetic_order": "none"}, "notes_on_the_results": {"notes": ["The holes are so heavy that they may hop rather than move in bands, which the calculation assumes.", "The bands are r²SCAN's, corrected by a fit to HSE06's own levels at 37 k-points. Near the edges the fit misses a point that is left out of it by about 2 meV, on average.", "The bands have a gap of 5.87 eV, against a gap of 4.98 eV in r²SCAN with spin–orbit coupling.", "Within 0.3 eV of their top, the valence bands have maxima at a point near k = (0.08, 0.35, −0.21) (2 valleys), at Γ (one valley, 0.10 eV lower) and at Γ (one valley, 0.24 eV lower). Here k is in the reciprocal axes of the conventional cell. Valleys with a barrier of under 15 meV between them count as one. Where two bands cross, the interpolation can make the crossing look like a valley.", "The sums count the calculated bands' states within 1.2 eV of the band edges, with BoltzTraP2's limit on the Fermi function's argument (fd._FD_XMAX) set to 60. For the second set, our script finds the mean squared velocity at each energy in bins of 0.005 meV, on up to eight randomly shifted k-meshes.", "BoltzTraP2 interpolated the bands from 706 k-points that symmetry leaves distinct, and misses further points near the edges by about 1 meV. The crystal's lattice planes lie up to 8.4 Å apart, so each k-point near a band edge was put on a line of 16 across the zone, at right angles to those planes. As a check, the sums were repeated with lines of half as many, and with a Fourier series that is smoother from one line to the next, each time with other random shifts. That changes the given tables of Seebeck coefficients and conductivities by 3% or less, with a coefficient's size taken as at least 86 μV/K and at most 500.", "The highest power factor is sought among the dopings of 10¹⁷ to 10²¹ per cm³ that give the coefficient the carriers' own sign, and leave the Fermi level within 0.5 eV of the gap. At 900 K it is still rising at one of those limits."]}, "run_times": {"this_property": ["r²SCAN+SOC single point with band energies, 7 runs (41 atoms, 36 k-points): from 42 s (bands at 7 k-points) to 1.9 min (bands at 54 k-points) on 16 vCPUs (AMD EPYC), summing to 8.9 min.", "Gaussian-process model of a hybrid's correction to the bands, 3 runs: 1 to 2 s each on 4 vCPUs (Intel Xeon), summing to 4 s.", "HSE06+SOC single point with band energies, 4 runs (41 atoms, 12 k-points, light settings): from 1.9 min (bands at 6 k-points) to 2.6 min (bands at 9 k-points) on 32 vCPUs (AMD EPYC), summing to 9.0 min.", "r²SCAN+SOC single point with band energies, 7 runs (41 atoms, 36 k-points): from 3.5 min to 11 min (both of those: bands at 73 k-points) on 16 vCPUs (Intel Xeon), summing to 53 min.", "BoltzTraP2, band interpolation and Boltzmann transport, 3 runs (41 atoms, 20 bands): from 34 s to 40 s (both of those: 706 irreducible k-points) on 4 vCPUs, summing to 1.8 min.", "BoltzTraP2, band interpolation and search for valleys (41 atoms, 20 bands, 200 irreducible k-points): 7 s on 4 vCPUs (AMD EPYC).", "Together these used 21 vCPU-hours."]}}